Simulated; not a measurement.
{"formula": "CdSe", "space_group": "Fm-3m", "property": "Seebeck coefficient against doping and temperature", "of": {"carriers": "electrons"}, "method": {"name": "Boltzmann equation at a constant relaxation time, on r²SCAN's bands with spin–orbit coupling", "program": "The DFT code and BoltzTraP2 26.3.1", "known_error": "In our tests on six undoped semimetals at 300 K, it had the wrong sign in four, and missed the measured coefficients by 9 to 177 μV/K. In later tests with the DFT code on ScAs and WSi₂, whose bands overlap by over 1 eV, it had the right signs, and missed their small coefficients by up to 7 μV/K. In our tests on 18 doped crystals with gaps under 1 eV in r²SCAN, it missed 76 measured coefficients by 24 μV/K in the median, and nine in ten by under 100."}, "notes": ["BoltzTraP2 interpolated the bands from 319 k-points that symmetry leaves distinct, and misses further points near the edges by about 1 meV.", "Each mass is that of one parabolic band with as many electrons and the same conductivity or Seebeck coefficient. Those are of the electrons alone, and count the undoped crystal's own among them.", "While one sign of carrier conducts, the coefficient depends on how the relaxation time changes with energy, and not on its length. The second set of values has scattering in proportion to the density of states, which in doped crystals missed measurements by more, nearly always falling short, and sometimes had the wrong sign. Among undoped semimetals it had the measured sign in CoSi, NbP, NbAs, TaAs and ScAs, but on r²SCAN's bands not in Fe₂VAl.", "Doping only moves the Fermi level in the static crystal's bands, which is crude at 10²¹ per cm³. Phonon drag and polarons are left out, and whether the crystal can be so doped or so heated isn't calculated.", "The remaining notes are on the crystal's structure and ground state.", "A real form can lie above another if it is made at high pressure or temperature. DFT can also misrank two forms, as r²SCAN puts rutile above anatase, and hcp Co above bcc."], "caution": "Some of these results are doubtful; see the notes after them.", "values": {"net_doping_per_cm3": [1e+18, 1e+19, 1e+20, 1e+21], "seebeck_coefficient_microvolt_per_K": {"300 K": [22, -2, -56, null], "600 K": [21, 12, -57, null], "900 K": [16, 12, -33, null]}, "seebeck_coefficient_with_scattering_by_density_of_states_microvolt_per_K": {"300 K": [-89, -84, -35, null], "600 K": [-84, -82, -62, null], "900 K": [-81, -80, -70, null]}, "conductivity_over_relaxation_time_1e18_per_ohm_m_s": {"300 K": [5.4, 5.6, 14, null], "600 K": [14, 14, 18, null], "900 K": [24, 24, 27, null]}, "undoped_seebeck_coefficient_microvolt_per_K": {"300 K": 25, "600 K": 22, "900 K": 17}, "undoped_seebeck_coefficient_with_scattering_by_density_of_states_microvolt_per_K": {"300 K": -90, "600 K": -84, "900 K": -81}, "undoped_conductivity_over_relaxation_time_1e18_per_ohm_m_s": {"300 K": 5.4, "600 K": 14, "900 K": 24}, "undoped_carriers_of_each_sign_per_cm3": {"300 K": 2.6e+19, "600 K": 7.2e+19, "900 K": 1.3e+20}, "fermi_level_above_the_conduction_band_bottom_eV": {"300 K": [0.07, 0.08, 0.18, null], "600 K": [0.13, 0.14, 0.19, null], "900 K": [0.19, 0.19, 0.24, null]}, "conductivity_mass_in_electron_masses": {"300 K": [0.19, 0.19, 0.2, null], "600 K": [0.2, 0.2, 0.21, null], "900 K": [0.21, 0.21, 0.21, null]}, "seebeck_mass_in_electron_masses": {"300 K": [0.41, 0.41, 0.42, null], "600 K": [0.42, 0.42, 0.42, null], "900 K": [0.43, 0.43, 0.43, null]}, "highest_power_factor_over_relaxation_time_1e10_W_per_m_K2_s": {"300 K": 4.4, "600 K": 12, "900 K": 23}, "doping_at_that_power_factor_per_cm3": {"300 K": 9e+19, "600 K": 3e+20, "900 K": 5e+20}, "seebeck_coefficient_at_that_power_factor_microvolt_per_K": {"300 K": -59, "600 K": -60, "900 K": -61}, "overlap_of_these_bands_eV": 0.04}, "structure": {"cell": {"a": 5.685}, "sites": [["Cd", "4a", 0, 0, 0], ["Se", "4b", 0.5, 0.5, 0.5]], "relaxed_in": "r²SCAN", "starting_structure": "a calculated one from the Materials Project"}, "ground_state": {"method": "r²SCAN", "program": "dft", "energy_above_hull_meV_per_atom": 104, "magnetic_order": "none"}, "notes_on_the_results": {"notes": ["The undoped crystal's own electrons and holes change the coefficient by 10 μV/K or more up to 10¹⁹ per cm³ at 300 K, up to 10²⁰ at 600 K and up to 10²⁰ at 900 K, and the second set's often at heavier doping and lower temperature too. Those values, of which some even have their sign reversed, hang on the overlap, and on giving electrons and holes the same relaxation time. r²SCAN can close a real gap. HSE06 gives these bands a gap of 0.27 eV.", "The bands have an overlap of 0.04 eV, against a gap or overlap of under 0.05 eV without spin–orbit coupling. A narrow gap or an overlap can change much with the method, and these results with it.", "Within 0.3 eV of their bottom, the conduction bands have minima at X (3 valleys). Valleys with a barrier of under 15 meV between them count as one.", "If the real crystal has a gap, even HSE06 may leave it too narrow or closed, since the structure was relaxed without one, which can move the bonds that set it.", "The undoped values hang on the overlap, and the coefficient above all on the assumption that electrons and holes have the same relaxation time. At 300, 600 and 900 K the two sets disagree even in its sign, so the bands alone don't settle it.", "A null Seebeck coefficient at one doping is where the Fermi level would lie over 0.5 eV beyond the overlap, which wasn't calculated.", "The highest power factor is sought among the dopings of 10¹⁷ to 10²¹ per cm³ that give the coefficient the carriers' own sign, and leave the Fermi level within 0.5 eV of the overlap. At 300, 600 and 900 K its coefficient is under 100 μV/K in size, so the carriers' own conduction of heat would leave a poor thermoelectric.", "The remaining notes are on the crystal's structure and ground state.", "The crystal lies 104 meV per atom above another structure of this formula, a measured one (COD 9016056) in space group P6_3mc.", "The ground state's bands, in r²SCAN, touch or overlap only slightly, and that functional can close a real gap."]}, "run_times": {"this_property": ["r²SCAN+SOC single point with band energies, 4 runs (2 atoms, 10×10×10 k-mesh): from 6 s (bands at 19 k-points) to 10 s (bands at 110 k-points) on 4 vCPUs (AMD EPYC), summing to 33 s.", "BoltzTraP2, band interpolation and Boltzmann transport (2 atoms, 4 bands, 319 irreducible k-points): 20 s on 4 vCPUs (Intel Xeon).", "BoltzTraP2, band interpolation and search for valleys (2 atoms, 4 bands, 319 irreducible k-points): 27 s on 4 vCPUs (Intel Xeon).", "Together these used 5.3 vCPU-minutes."]}}